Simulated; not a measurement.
{"material": "TiC on AlP(001)", "family": "semiconductors under one contact", "design": {"semiconductor": "AlP", "face": "(001)", "contact": "TiC"}, "name": "TiC on AlP(001)", "semiconductor": "AlP", "semiconductor_face": "(001)", "contact": "TiC", "contact_structure": "rock salt", "contact_space_group": "Fm-3m", "spin": "none, so any magnetic order is left out", "terminating_element": null, "segregated_element": null, "method": "Periodic cells of alternating semiconductor and contact, each with two interfaces and its own orientation of the contact, which takes the strain. The learned potential PET-MAD chose each cell's endings and arrangement. Our DFT code then relaxed all but the semiconductor's middle in r²SCAN (PAW, 480 eV). A barrier joins r²SCAN's Fermi level to the bulk's HSE06 band edges through the electrostatic potential in that middle, with spin–orbit coupling in the valence edge. It and the interface energy are means of the cell's two interfaces. The interface energy is against the bulk semiconductor and the strained contact, whose strain energy is the learned potential's, at the chemical potentials given, which are in the middle of any range that is left free, and against the pure element for any added atoms. That with no reservoir has each cell at the potentials that favour it least, of those that the two crystals allow. A relaxation has settled once its forces are under 0.12 eV/Å and the next step promises under 0.03 eV, or once they are under 0.35 eV/Å and two steps have gained under 0.03 eV.", "check_against_measurements": {"summary": "The calculated electron barriers were compared with 84 published values, for cleanly laid metals and a few silicides on 16 semiconductors, and their difference between two semiconductors under one contact was 0.42 eV off (root mean square), or 0.38 eV without two partly finished cases. Diamond, SiC, GaN and ZnO were then set aside, as their barriers had been 0.6 to 1.2 eV off in separate checks of changing the contact, and on the other eleven it was 0.30 eV off, against 0.58 eV for predicting none, with barriers that were 0.16 eV too low on average, and nearly 0.4 eV on ZnS, ZnTe and CdTe. The difference between two contacts on one III–V crystal was worse than predicting none, and so was that between two nitrides or other such compounds on Si or Ge. On Ge, counting a later comparison, six of the seven contacts that were calculated under 0.35 eV measure 0.49 to 0.60. The ordered alloys, InAs, GaSb, AlSb, AlP, BP, BAs, BeTe, CdSe, the polar faces of CdS, compound contacts on any of these but Si and Ge, hole barriers, interface energies and the effect of changing the face are unchecked.", "properties": {"electron barrier": {"bar": "missed, with an error in a change of 0.42 eV, against a bar of 0.40 and 1.50 for predicting no change, once two partly finished cases are counted", "least_change_taken_as_resolved": "0.45 eV"}}, "failed": {"a barrier's change between two contacts on one III–V crystal": "an error in a change of 0.22 eV, against a bar of 0.40 and 0.17 for predicting no change", "a barrier's change between two nitrides or other such compounds on Si or Ge": "an error in a change of 0.36 eV, against a bar of 0.40 and 0.26 for predicting no change"}}, "notes": ["with one cell, the barrier is that of the arrangement found, and another search could give a different one", "every interface is clean and at 0 K; the search lets the outer 3 to 4 Å of each crystal mix, which for a reactive metal can take up most or all of the contact, as that may be only 11 Å thick", "the search is short and can miss the lowest arrangement, and the barriers have no image lowering or band bending", "the k-mesh is shifted to leave out the zone's centre, so states at a band's very edge aren't sampled; a negative barrier means that the Fermi level lies in the band, and its size is rough", "VASP supplied the band edges' small steps from the k-mesh to the true extrema, and the spin–orbit shift"], "caution": "Some of these results are doubtful; see the notes after them.", "electron_barrier_eV": 0.57, "hole_barrier_eV": 1.69, "hse06_band_gap_eV": 2.26, "interface_energy_J_per_m2": 0.43, "interface_energy_with_no_reservoir_J_per_m2": 1.83, "values_are": "means over the cells", "cells_without_a_result": 0, "barrier_standard_error_eV": 0.14, "barrier_standard_error_is": "from the 0.14 eV by which such a contact's cells usually scatter", "chemical_potentials_against_the_elements_eV": {"Al": -0.75, "P": -0.75, "Ti": -1.04, "C": -1.04}, "cells": [{"contact_face": "(111)", "contact_strains_percent": [3.2, -0.7], "area_angstrom2": 74.9, "formula": "C45Al40P45Ti54", "electron_barrier_eV": 0.57, "hole_barrier_eV": 1.69, "interface_energy_J_per_m2": 0.43, "k_mesh": [6, 2, 1], "largest_force_eV_per_angstrom": 0.118, "relaxation_settled": true, "thickest_mixed_layer_angstrom": 0.0, "contact_atoms": 99, "contact_atoms_over_3.6_angstrom_from_the_semiconductors": 63, "structure_from_the_learned_potential": {"lattice_angstrom": [[3.869, 3.869, 0.0], [-11.608, 7.738, 0.0], [5.662, -0.802, 37.911]], "species": ["Ti", "Ti", "Ti", "Ti", "Ti", "Ti", "Ti", "Ti", "Ti", "C", "C", "C", "C", "C", "C", "C", "C", "C", "Ti", "Ti", "Ti", "Ti", "Ti", "Ti", "Ti", "Ti", "Ti", "P", "P", "P", "P", "P", "Al", "Al", "Al", "Al", "Al", "P", "P", "P", "P", "P", "Al", "Al", "Al", "Al", "Al", "P", "P", "P", "P", "P", "Al", "Al", "Al", "Al", "Al", "P", "P", "P", "P", "P", "Al", "Al", "Al", "Al", "Al", "P", "P", "P", "P", "P", "Al", "Al", "Al", "Al", "Al", "P", "P", "P", "P", "P", "Al", "Al", "Al", "Al", "Al", "P", "P", "P", "P", "P", "Al", "Al", "Al", "Al", "Al", "P", "P", "P", "P", "P", "Al", "Al", "Al", "Al", "Al", "P", "P", "P", "P", "P", "Ti", "Ti", "Ti", "Ti", "Ti", "Ti", "Ti", "Ti", "Ti", "C", "C", "C", "C", "C", "C", "C", "C", "C", "Ti", "Ti", "Ti", "Ti", "Ti", "Ti", "Ti", "Ti", "Ti", "C", "C", "C", "C", "C", "C", "C", "C", "C", "Ti", "Ti", "Ti", "Ti", "Ti", "Ti", "Ti", "Ti", "Ti", "C", "C", "C", "C", "C", "C", "C", "C", "C", "Ti", "Ti", "Ti", "Ti", "Ti", "Ti", "Ti", "Ti", "Ti", "C", "C", "C", "C", "C", "C", "C", "C", "C"], "cartesian_positions_angstrom": [[-1.072, 6.396, -14.59], [-1.941, 3.37, -14.587], [-3.216, 8.546, -14.586], [-6.241, 7.671, -14.577], [-9.25, 6.825, -14.573], [-4.084, 5.533, -14.579], [1.082, 4.232, -14.576], [0.22, 1.24, -14.565], [-8.375, 9.831, -14.558], [-7.519, 6.363, -13.291], [0.626, 5.956, -13.287], [-0.205, 2.928, -13.223], [-6.678, 9.408, -13.206], [-4.523, 7.243, -13.198], [-2.365, 5.097, -13.198], [2.774, 3.83, -13.145], [-9.656, 8.528, -13.141], [-5.38, 4.244, -13.146], [-4.924, 9.006, -12.241], [-0.608, 4.679, -12.245], [-2.841, 6.789, -12.185], [-7.906, 8.067, -12.147], [-1.532, 1.714, -12.16], [-3.67, 3.81, -12.141], [-7.161, 11.151, -12.105], [-5.807, 5.956, -12.113], [1.507, 2.468, -12.113], [-3.924, 5.635, -10.294], [-7.689, 6.062, -10.279], [0.061, 5.931, -10.271], [0.055, 1.599, -10.266], [-7.858, 9.665, -10.251], [-5.824, 9.716, -8.948], [-1.924, 5.802, -8.942], [-1.907, 1.907, -8.882], [-5.804, 5.826, -8.856], [1.911, 1.912, -8.812], [-1.91, 3.871, -7.562], [-5.782, 7.784, -7.552], [-1.954, 7.729, -7.549], [-9.672, 7.712, -7.495], [1.907, 3.867, -7.501], [-11.618, 7.733, -6.142], [-3.868, 7.743, -6.151], [-7.718, 7.74, -6.155], [-0.015, 3.874, -6.138], [-3.866, 3.867, -6.176], [0.0, 1.935, -4.788], [-7.738, 5.804, -4.788], [-7.738, 9.673, -4.788], [0.0, 5.804, -4.788], [-3.869, 5.804, -4.788], [-5.804, 9.673, -3.42], [-1.935, 5.804, -3.42], [-5.804, 5.804, -3.42], [-9.673, 9.673, -3.42], [-1.935, 1.935, -3.42], [-9.673, 7.738, -2.052], [-5.804, 3.869, -2.052], [-5.804, 7.738, -2.052], [1.935, 3.869, -2.052], [-1.935, 3.869, -2.052], [-3.869, 7.738, -0.684], [0.0, 3.869, -0.684], [-3.869, 3.869, -0.684], [-7.738, 7.738, -0.684], [0.0, 0.0, -0.684], [-7.738, 5.804, 0.684], [0.0, 5.804, 0.684], [-3.869, 5.804, 0.684], [-7.738, 9.673, 0.684], [0.0, 1.935, 0.684], [-1.935, 5.804, 2.052], [-9.673, 9.673, 2.052], [-1.935, 1.935, 2.052], [-5.804, 5.804, 2.052], [-5.804, 9.673, 2.052], [-5.804, 3.869, 3.42], [1.935, 3.869, 3.42], [-1.935, 3.869, 3.42], [-5.804, 7.738, 3.42], [-9.673, 7.738, 3.42], [0.0, 3.869, 4.788], [-7.738, 7.738, 4.788], [0.0, 0.0, 4.788], [-3.869, 3.869, 4.788], [-3.869, 7.738, 4.788], [-0.019, 5.805, 6.164], [-7.728, 9.674, 6.156], [0.003, 1.939, 6.16], [-3.862, 5.805, 6.179], [-7.744, 5.794, 6.161], [-1.946, 1.95, 7.502], [1.948, 1.946, 7.511], [-5.812, 5.799, 7.523], [-5.803, 9.649, 7.532], [-1.934, 5.8, 7.565], [-9.646, 7.738, 8.863], [1.938, 3.898, 8.868], [-5.794, 3.891, 8.927], [-5.852, 7.712, 8.925], [-1.934, 3.838, 8.936], [-11.584, 7.765, 10.178], [-3.895, 7.74, 10.227], [0.033, 3.841, 10.251], [-3.866, 3.861, 10.314], [-7.784, 7.762, 10.319], [-7.726, 9.796, 11.621], [0.354, 1.878, 11.635], [-0.128, 5.742, 11.64], [-7.994, 5.753, 11.65], [-3.692, 5.86, 11.665], [-9.211, 9.089, 13.471], [-4.019, 7.734, 13.48], [-0.528, 0.422, 13.476], [-1.873, 5.598, 13.506], [-6.128, 9.835, 13.513], [0.223, 3.457, 13.526], [-4.849, 4.77, 13.55], [-7.071, 6.852, 13.61], [-2.742, 2.533, 13.612], [-2.306, 7.308, 14.514], [-10.46, 7.715, 14.509], [1.978, 3.023, 14.513], [-3.159, 4.291, 14.565], [-5.305, 6.45, 14.568], [-7.47, 8.606, 14.576], [-0.989, 2.131, 14.59], [-0.148, 5.17, 14.656], [-8.294, 5.576, 14.661], [-7.892, 10.302, 15.924], [0.7, 1.707, 15.931], [-3.596, 6.012, 15.945], [-8.756, 7.308, 15.94], [-5.732, 8.168, 15.944], [1.577, 4.713, 15.942], [-1.432, 3.869, 15.951], [-6.607, 5.143, 15.954], [-4.458, 2.999, 15.956], [-9.174, 9.029, 17.124], [-6.173, 9.885, 17.132], [0.287, 3.427, 17.134], [-0.569, 0.423, 17.125], [-1.87, 5.586, 17.139], [-2.728, 2.573, 17.139], [-4.015, 7.73, 17.14], [-4.871, 4.729, 17.139], [-7.028, 6.872, 17.139], [-1.008, 2.144, 18.398], [2.004, 3.002, 18.392], [-3.156, 4.292, 18.4], [-0.144, 5.153, 18.403], [-5.31, 6.444, 18.403], [-2.298, 7.304, 18.404], [-7.455, 8.592, 18.396], [-8.317, 5.586, 18.404], [-10.466, 7.732, 18.391], [0.716, 1.713, 19.636], [-7.883, 10.312, 19.637], [-1.435, 3.864, 19.64], [1.575, 4.723, 19.638], [-3.587, 6.014, 19.645], [-4.447, 3.004, 19.643], [-5.735, 8.163, 19.643], [-6.596, 5.154, 19.646], [-8.744, 7.303, 19.64], [-2.724, 2.579, 20.878], [0.287, 3.436, 20.874], [-4.873, 4.726, 20.882], [-1.868, 5.587, 20.876], [-7.021, 6.875, 20.885], [-4.014, 7.736, 20.885], [-9.172, 9.022, 20.871], [-6.163, 9.886, 20.878], [-0.572, 0.426, 20.874], [-1.01, 2.138, 22.143], [2.002, 3.007, 22.142], [-3.154, 4.296, 22.145], [-0.142, 5.152, 22.143], [-5.311, 6.443, 22.158], [-2.298, 7.311, 22.152], [-7.447, 8.59, 22.146], [-8.312, 5.576, 22.155], [-10.462, 7.735, 22.142]]}, "structure_relaxed_in_r2scan": {"lattice_angstrom": [[3.869, 3.869, 0.0], [-11.608, 7.738, 0.0], [5.666, -0.808, 37.826]], "species": ["Ti", "Ti", "Ti", "Ti", "Ti", "Ti", "Ti", "Ti", "Ti", "C", "C", "C", "C", "C", "C", "C", "C", "C", "Ti", "Ti", "Ti", "Ti", "Ti", "Ti", "Ti", "Ti", "Ti", "P", "P", "P", "P", "P", "Al", "Al", "Al", "Al", "Al", "P", "P", "P", "P", "P", "Al", "Al", "Al", "Al", "Al", "P", "P", "P", "P", "P", "Al", "Al", "Al", "Al", "Al", "P", "P", "P", "P", "P", "Al", "Al", "Al", "Al", "Al", "P", "P", "P", "P", "P", "Al", "Al", "Al", "Al", "Al", "P", "P", "P", "P", "P", "Al", "Al", "Al", "Al", "Al", "P", "P", "P", "P", "P", "Al", "Al", "Al", "Al", "Al", "P", "P", "P", "P", "P", "Al", "Al", "Al", "Al", "Al", "P", "P", "P", "P", "P", "Ti", "Ti", "Ti", "Ti", "Ti", "Ti", "Ti", "Ti", "Ti", "C", "C", "C", "C", "C", "C", "C", "C", "C", "Ti", "Ti", "Ti", "Ti", "Ti", "Ti", "Ti", "Ti", "Ti", "C", "C", "C", "C", "C", "C", "C", "C", "C", "Ti", "Ti", "Ti", "Ti", "Ti", "Ti", "Ti", "Ti", "Ti", "C", "C", "C", "C", "C", "C", "C", "C", "C", "Ti", "Ti", "Ti", "Ti", "Ti", "Ti", "Ti", "Ti", "Ti", "C", "C", "C", "C", "C", "C", "C", "C", "C"], "cartesian_positions_angstrom": [[-1.08, 6.391, -14.577], [-1.947, 3.377, -14.566], [-3.232, 8.554, -14.577], [-6.248, 7.68, -14.563], [-9.251, 6.82, -14.572], [-4.096, 5.531, -14.567], [1.059, 4.246, -14.574], [0.2, 1.236, -14.565], [-8.392, 9.826, -14.557], [-7.542, 6.362, -13.278], [0.608, 5.943, -13.266], [-0.231, 2.928, -13.232], [-6.692, 9.402, -13.212], [-4.518, 7.257, -13.195], [-2.374, 5.12, -13.188], [2.78, 3.831, -13.128], [-9.666, 8.555, -13.128], [-5.378, 4.262, -13.119], [-4.937, 9.017, -12.221], [-0.617, 4.67, -12.212], [-2.846, 6.799, -12.174], [-7.906, 8.07, -12.142], [-1.556, 1.724, -12.147], [-3.655, 3.815, -12.132], [-7.153, 11.127, -12.126], [-5.823, 5.992, -12.116], [1.467, 2.487, -12.139], [-3.922, 5.663, -10.283], [-7.67, 6.036, -10.266], [0.069, 5.94, -10.266], [0.06, 1.646, -10.263], [-7.849, 9.68, -10.242], [-5.809, 9.686, -8.972], [-1.921, 5.782, -8.958], [-1.888, 1.918, -8.9], [-5.797, 5.817, -8.855], [1.907, 1.916, -8.818], [-1.909, 3.868, -7.555], [-5.782, 7.774, -7.544], [-1.946, 7.714, -7.551], [-9.67, 7.7, -7.512], [1.915, 3.874, -7.507], [-11.611, 7.733, -6.154], [-3.863, 7.742, -6.159], [-7.722, 7.736, -6.164], [-0.01, 3.875, -6.146], [-3.865, 3.865, -6.183], [0.0, 1.935, -4.788], [-7.738, 5.804, -4.788], [-7.738, 9.673, -4.788], [0.0, 5.804, -4.788], [-3.869, 5.804, -4.788], [-5.804, 9.673, -3.42], [-1.935, 5.804, -3.42], [-5.804, 5.804, -3.42], [-9.673, 9.673, -3.42], [-1.935, 1.935, -3.42], [-9.673, 7.738, -2.052], [-5.804, 3.869, -2.052], [-5.804, 7.738, -2.052], [1.935, 3.869, -2.052], [-1.935, 3.869, -2.052], [-3.869, 7.738, -0.684], [0.0, 3.869, -0.684], [-3.869, 3.869, -0.684], [-7.738, 7.738, -0.684], [0.0, 0.0, -0.684], [-7.738, 5.804, 0.684], [0.0, 5.804, 0.684], [-3.869, 5.804, 0.684], [-7.738, 9.673, 0.684], [0.0, 1.935, 0.684], [-1.935, 5.804, 2.052], [-9.673, 9.673, 2.052], [-1.935, 1.935, 2.052], [-5.804, 5.804, 2.052], [-5.804, 9.673, 2.052], [-5.804, 3.869, 3.42], [1.935, 3.869, 3.42], [-1.935, 3.869, 3.42], [-5.804, 7.738, 3.42], [-9.673, 7.738, 3.42], [0.0, 3.869, 4.788], [-7.738, 7.738, 4.788], [0.0, 0.0, 4.788], [-3.869, 3.869, 4.788], [-3.869, 7.738, 4.788], [-0.015, 5.804, 6.161], [-7.726, 9.674, 6.158], [0.003, 1.935, 6.16], [-3.86, 5.804, 6.176], [-7.738, 5.796, 6.16], [-1.945, 1.941, 7.516], [1.948, 1.934, 7.525], [-5.806, 5.794, 7.537], [-5.796, 9.654, 7.544], [-1.929, 5.797, 7.572], [-9.63, 7.734, 8.891], [1.933, 3.883, 8.882], [-5.777, 3.88, 8.937], [-5.838, 7.714, 8.925], [-1.931, 3.837, 8.935], [-11.586, 7.761, 10.198], [-3.881, 7.726, 10.241], [0.021, 3.817, 10.28], [-3.843, 3.851, 10.341], [-7.75, 7.74, 10.355], [-7.738, 9.78, 11.628], [0.285, 1.868, 11.647], [-0.128, 5.728, 11.651], [-7.968, 5.731, 11.654], [-3.721, 5.85, 11.671], [-9.182, 9.076, 13.516], [-4.05, 7.747, 13.506], [-0.543, 0.458, 13.53], [-1.872, 5.579, 13.522], [-6.127, 9.829, 13.533], [0.22, 3.478, 13.538], [-4.856, 4.771, 13.566], [-7.073, 6.859, 13.611], [-2.726, 2.54, 13.601], [-2.317, 7.301, 14.509], [-10.479, 7.719, 14.518], [1.984, 3.011, 14.519], [-3.176, 4.296, 14.579], [-5.312, 6.44, 14.588], [-7.459, 8.613, 14.603], [-0.984, 2.154, 14.623], [-0.13, 5.184, 14.655], [-8.288, 5.596, 14.67], [-7.881, 10.314, 15.949], [0.709, 1.722, 15.96], [-3.588, 6.019, 15.962], [-8.744, 7.303, 15.965], [-5.735, 8.171, 15.957], [1.569, 4.732, 15.966], [-1.432, 3.869, 15.958], [-6.61, 5.156, 15.972], [-4.447, 3.002, 15.968], [-9.175, 9.03, 17.109], [-6.174, 9.892, 17.122], [0.29, 3.434, 17.122], [-0.573, 0.429, 17.112], [-1.872, 5.594, 17.118], [-2.728, 2.581, 17.133], [-4.012, 7.733, 17.12], [-4.876, 4.728, 17.124], [-7.026, 6.878, 17.134], [-1.009, 2.147, 18.392], [2.002, 3.006, 18.39], [-3.156, 4.297, 18.389], [-0.148, 5.154, 18.398], [-5.31, 6.446, 18.393], [-2.298, 7.308, 18.396], [-7.453, 8.595, 18.388], [-8.322, 5.586, 18.402], [-10.466, 7.735, 18.389], [0.714, 1.716, 19.608], [-7.888, 10.314, 19.61], [-1.435, 3.868, 19.61], [1.572, 4.726, 19.61], [-3.588, 6.016, 19.614], [-4.45, 3.005, 19.614], [-5.736, 8.165, 19.614], [-6.599, 5.156, 19.616], [-8.748, 7.305, 19.612], [-2.729, 2.576, 20.834], [0.282, 3.434, 20.826], [-4.876, 4.724, 20.833], [-1.868, 5.589, 20.824], [-7.029, 6.872, 20.834], [-4.017, 7.734, 20.833], [-9.173, 9.024, 20.821], [-6.17, 9.883, 20.834], [-0.577, 0.426, 20.83], [-1.008, 2.143, 22.098], [1.994, 3.008, 22.104], [-3.159, 4.295, 22.089], [-0.143, 5.15, 22.103], [-5.312, 6.443, 22.113], [-2.305, 7.311, 22.102], [-7.453, 8.587, 22.098], [-8.317, 5.581, 22.11], [-10.471, 7.734, 22.089]]}}], "notes_on_the_results": {"notes": ["in cell 1 the two interfaces together are rich in the semiconductor's anions, as the search could choose among a face's endings and add atoms; a real contact with fewer to draw on could have another barrier", "the search could add or remove atoms at the chemical potentials given, as if from a reservoir, and the interface energy includes what that gained; had the two crystals been their only source, with pure elements left over, the same cells would give 1.83 J/m², or less if those elements reacted in turn"]}, "run_times": ["structure search with the learned potential PET-MAD, 5 runs (184 to 224 atoms): 881 to 1,232 s each on 16 vCPUs (AMD EPYC).", "r²SCAN relaxation in our DFT code (184 atoms): 232 s on 16 vCPUs (AMD EPYC).", "r²SCAN single point in our DFT code (184 atoms): 1,032 s on 16 vCPUs (Intel Xeon)."]}